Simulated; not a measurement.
{"formula": "K2RuBr4Cl2", "space_group": "C2/m", "property": "magnetocrystalline anisotropy and orbital moments", "method": {"name": "r²SCAN with spin–orbit coupling, in the projected form, by second variation, and then self-consistently", "program": "dft", "known_error": "Our tests hardly cover such a crystal, and so don't give its error. r²SCAN has no unique form for spins that can tilt. On 60 random magnets with small cells, in the DFT code but with older PAW data and coarser k-meshes, the spin–orbit part in its multicollinear form, which we trust less, differed from the projected form's by a median of 21%, and had the other sign for 6."}, "notes": ["With 4d and 5d ions we have set three insulators against measurements, whose sizes are uncertain by a factor of two or three. For SrRu₂O₆ and NaOsO₃ r²SCAN gave the measured easy axis, but a smaller size, by up to about five times, or fifteen with canting left out. For (NH₄)₂ReF₆, with rubidium standing in for its ammonium, it gave about twice the size that a powder's susceptibility suggests, and the other sign.", "The anisotropy is for 0 K, and includes the dipolar energy. We haven't tested the orbital moments against measurements.", "The remaining notes are on the crystal's structure and ground state.", "Without a U, the gap in r²SCAN+rVV10 of a compound with moments on an open d shell can be several times too narrow.", "r²SCAN+rVV10 can choose the wrong magnetic order, or give one to a crystal that really has none."], "caution": "Some of these results are doubtful; see the notes after them.", "values": {"anisotropy_constant_MJ_per_m3": 0.14, "anisotropy_energy_meV_per_magnetic_atom": 0.21, "hard_axis": "[0.83 0 1]", "direction_is_clear_of_the_known_error": null, "orbital_moments_μB": {"spins along [−0.17 0 1]": {"Ru": 0.16, "Cl": 0.007}, "spins along b": {"Ru": 0.153, "Cl": 0.007}}}, "structure": {"cell": {"a": 11.782, "b": 7.32, "c": 7.449, "beta": 128.46}, "sites": [["K", "4i", 0.249, 0, 0.7232], ["Ru", "2a", 0, 0, 0], ["Br", "8j", 0.0272, 0.241, 0.79], ["Cl", "4i", 0.2466, 0, 0.2874]], "relaxed_in": "r²SCAN+rVV10", "starting_structure": "a calculated one from the Alexandria database"}, "ground_state": {"method": "r²SCAN+rVV10", "program": "dft", "energy_above_hull_meV_per_atom": 0, "magnetic_order": "antiferromagnetic"}, "notes_on_the_results": {"notes": ["In the calculated order, spins are opposed in all of the Ru–Ru pairs at 6.94 Å and in all at 7.00 Å. The real crystal's pattern can be another.", "These values may be far off, even in sign, since it is an insulator whose Ru has 3 of one spin's d orbitals, and 1 of the other's, over 80% full. If its 4d or 5d ion has four d electrons, as its orbitals' occupations suggest, spin–orbit coupling may really cancel the moment.", "Spin–orbit coupling is added to the collinear state by second variation, and then self-consistently. In r²SCAN the spin moments within atomic spheres are Ru ±1.33, Cl ±0.09 μB. Without spin–orbit coupling, and on a rough k-mesh, the gap is about 0.5 eV. With the coupling, the narrowest in the self-consistent runs is 0.38 eV.", "The easiest direction comes out as [−0.17 0 1]. Spins along b cost 0.21 meV per magnetic atom more, and along [0.83 0 1], the hardest, 7.13. The barrier between the first two is K = 0.14 MJ/m³. In our tests on insulators semilocal functionals have missed by as much as this K, so which direction is easiest is in some doubt.", "In meV per magnetic atom, the energy along b less that along [−0.17 0 1] is made of +0.110 from spin–orbit coupling in second variation, +0.104 from making it self-consistent and +0.000 from the dipolar fields between the atoms (without a sample's shape). Half the change in each element's spin–orbit energy is K +0.000, Ru +0.135, Br +0.004, Cl −0.002. That splits what two elements cause together equally between them, and would add up to the first part if second order were exact.", "Orbital moments are means over a site's atoms, projected on orthogonalised (Löwdin) atomic orbitals, in second variation, and positive where parallel to the atom's spin.", "The dipolar part is summed over the spin density of the run without spin–orbit coupling. It leaves out each atom's field on itself, taking an atom to be all the points that lie nearest to it.", "In its projected form, r²SCAN sees the spin density only along the direction that is being tested, so a tilt of the spins away from that direction has no exchange field.", "The finest k-mesh has 288 points, with a smearing of 0.05 eV. The directions are compared by their free energies at that smearing. The PAW data and the cutoff, of 495 eV, are the defaults of the DFT code.", "The remaining notes are on the crystal's structure and ground state.", "The ground state leaves out spin–orbit coupling, which is strong on Ru, and can change or remove the moments, and with them the order and any gap."]}, "run_times": {"this_property": ["r²SCAN single point (18 atoms, 36 k-points, spin-polarised): 33 s on 16 vCPUs (Intel Xeon).", "NumPy and SciPy, dipolar sum over the spin density: 17 s on 16 vCPUs (Intel Xeon).", "r²SCAN single point with force-theorem magnetic anisotropy, continued from the converged state (18 atoms, 36 k-points, 288-point k-mesh for the non-self-consistent bands, spin-polarised): 2.5 min on 16 vCPUs (Intel Xeon).", "r²SCAN+SOC single point, 4 runs (18 atoms, 288 k-points, non-collinear): 4.3 to 5.3 min each on 16 vCPUs (Intel Xeon), summing to 20 min.", "Together these used 6.1 vCPU-hours."]}}